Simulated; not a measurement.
{"material": "amorphous SiO₂/largely crystalline HfO₂ with an oxide layer of 50% Be and 50% Ce", "family": "dipole layers between amorphous silica and largely crystalline hafnia", "design": {"dopant": "Be", "codopant": "Ce", "share": 50}, "added_cations_1e14_per_cm2": {"Be": 3.63, "Ce": 3.63}, "method": "Learned potentials made this structure. NEP89 quenched the two films, and PET-MAD relaxed them, and then, with every mass set to 25 u, melted the middle of the stack at 5000 K, held it at 3200 K for 4.5 ps, cooled it to 1400 K in 9 ps and then to 100 K, and relaxed it. r²SCAN at 500 eV (PAW, Γ point, dipole correction) then relaxed it for up to 12 steps, towards 0.12 eV/Å. Atoms tagged 0 stayed where the potentials put them, and those tagged 2 moved as one body. The undoped stacks' and crystalline oxides' values were calculated beforehand in the DFT code, with the same PAW files. A threshold shift is the vacuum step of a blank, which is the same stack with a layer of HfO₂, less this stack's.", "check_against_measurements": "This method missed its check: for six elements, differences between mean shifts were 0.32 V off, where 0.25 was allowed and predicting no change gives 0.44. That supports a large change's direction, and not its size. The other quantities are unchecked. No measured shift was compared for Be. No measured shift was compared for Ce.", "limits": "There is no silicon channel, gate metal or fixed charge, and the layer was put at the interface by hand. The potentials have no explicit long-range electrostatics. PET-MAD's energies favour large dipoles more than r²SCAN's do, so it probably exaggerates differences between layers. The slab's free faces can set its gap. The melt's height is fixed by an assumed volume for each oxide, which the added thickness mostly repeats.", "note": "This is one small glass. Its step scatters from glass to glass by 0.6 to 1.2 V, depending on the layer, so only the mean of many is a prediction. A state's shares are as the DFT code divides it among the atoms, and another division would give other shares.", "zero_of_the_shifts": "The blank only adds HfO₂ to HfO₂, which should shift nothing, yet its vacuum step lies 0.26 ± 0.05 V from that of the stack with no layer, for an unknown cause. So the zero of these shifts is unsure by about that much, and those from the blank were mostly more negative than the measured ones.", "threshold_shift_of_all_cells_V": {"mean": -0.338, "standard_error": 0.061, "cells": 125, "mean_from_the_stack_with_no_layer": -0.088}, "r2SCAN": {"vacuum_step_hafnia_less_silica_eV": -0.607, "slab_gap_eV": 1.034, "highest_filled_state_shares": {"O": 0.92, "Si": 0.0, "Hf": 0.04, "Be": 0.0, "Ce": 0.03}, "lowest_empty_state_shares": {"O": 0.04, "Si": 0.0, "Hf": 0.0, "Be": 0.0, "Ce": 0.95}, "threshold_shift_V": -1.222, "largest_force_left_eV_per_angstrom": 0.193, "dopants": {"Be": {"effective_coordination_number": 3.61, "oxygen_bond_angstrom": 1.627, "share_of_its_oxygens_on_Si": 0.15, "share_of_its_oxygens_on_Hf": 0.85}, "Ce": {"effective_coordination_number": 5.27, "oxygen_bond_angstrom": 2.249, "share_of_its_oxygens_on_Si": 0.26, "share_of_its_oxygens_on_Hf": 0.78}}, "Si_O_Si_bridges": 43, "oxygens_on_one_Si": 10, "O_O_bonds": 0}, "structure_from_the_learned_potentials": {"cell_angstrom": [10.5, 10.5, 29.0], "elements": "O O Si O O Si O O O O Si Si O Si O O Si Si Si O Si O O O Si Si O O O O Si Si O O O O Si O O O O O Si O Si Si O Si O O O O Si O O O O O O O O Si O Si Si Si O O Si O O O O O Hf O O O O O O Hf Hf Hf Hf O Hf Hf O O O O O O O Hf O Hf O O O O O O Hf O Hf Hf O O Hf O Hf O O O O O Hf Hf Hf O O Hf O O O Hf O O O Hf Hf O O Hf O O O O Hf Hf O O O O O O Be O O O O O Be O O Ce Ce Ce O Ce Be Be", "tags": "10011100110111100111001010010100011010000001010000110001011001111111010121122121211112211111222221211221122211222122111111112222111221221211222211111111111111111111", "positions_angstrom": [[9.662, 6.443, 11.802], [4.109, 6.675, 7.595], [1.584, 4.051, 8.118], [1.071, 8.068, 10.864], [6.937, 5.89, 11.36], [0.854, 0.72, 11.219], [2.352, 7.379, 5.842], [8.678, 5.124, 7.735], [1.569, 0.656, 9.714], [8.805, 3.401, 9.801], [1.629, 8.667, 6.562], [8.297, 5.69, 12.272], [6.579, 1.489, 17.115], [2.208, 8.156, 9.682], [7.417, 9.847, 12.726], [1.655, 8.47, 8.189], [7.398, 9.168, 8.651], [0.664, 4.32, 16.24], [8.31, 10.412, 11.478], [9.876, 3.532, 15.619], [3.836, 0.393, 6.42], [2.869, 3.189, 7.65], [8.855, 8.793, 15.168], [0.127, 3.354, 7.954], [2.737, 5.374, 10.614], [7.943, 5.652, 6.371], [7.91, 9.407, 5.551], [2.97, 6.749, 9.803], [6.96, 10.434, 7.731], [3.34, 9.301, 9.874], [5.672, 6.67, 8.015], [6.789, 10.482, 6.11], [5.194, 10.15, 5.87], [0.267, 2.158, 11.591], [9.606, 8.137, 17.662], [5.534, 3.272, 6.776], [0.715, 6.977, 12.073], [0.074, 8.82, 6.074], [6.182, 8.06, 8.71], [6.534, 6.389, 6.684], [7.602, 4.289, 5.499], [2.514, 9.981, 6.168], [3.943, 3.288, 6.421], [3.997, 1.188, 10.625], [9.007, 8.393, 6.277], [6.012, 9.669, 13.559], [3.984, 0.674, 8.025], [2.973, 6.073, 6.589], [8.116, 2.613, 7.402], [3.692, 1.853, 5.666], [1.459, 9.336, 18.908], [1.932, 4.314, 9.695], [9.042, 3.619, 8.25], [3.614, 4.779, 5.767], [7.008, 1.477, 5.466], [4.266, 4.958, 11.041], [8.846, 6.849, 5.724], [1.746, 5.714, 11.847], [5.884, 10.345, 15.115], [8.65, 8.45, 7.875], [5.913, 5.393, 8.983], [3.214, 0.374, 9.464], [7.991, 1.528, 11.559], [7.889, 3.049, 11.054], [3.693, 0.862, 12.206], [5.818, 4.975, 10.551], [8.014, 6.113, 13.781], [6.361, 3.452, 10.754], [7.038, 2.917, 6.236], [7.794, 9.705, 10.119], [1.665, 5.462, 7.34], [4.753, 10.212, 12.691], [0.416, 6.071, 23.528], [3.911, 2.18, 13.087], [8.247, 2.681, 16.654], [8.056, 7.813, 21.519], [5.336, 0.817, 21.714], [6.847, 2.349, 19.778], [8.101, 2.561, 23.473], [4.345, 0.396, 17.442], [0.411, 2.572, 23.533], [2.641, 6.968, 14.989], [0.12, 7.885, 19.372], [3.386, 5.799, 18.402], [10.086, 7.418, 15.826], [0.409, 9.574, 23.534], [6.809, 4.312, 23.101], [2.785, 9.401, 17.392], [6.986, 9.656, 18.629], [4.78, 6.1, 19.818], [0.878, 5.726, 15.443], [3.855, 7.944, 18.212], [8.056, 4.31, 21.515], [8.101, 9.558, 23.479], [5.336, 4.317, 21.711], [1.558, 7.823, 23.105], [0.086, 0.819, 21.717], [0.193, 0.736, 19.104], [2.806, 7.828, 21.518], [10.414, 2.598, 19.852], [3.54, 5.338, 14.053], [8.056, 0.809, 21.521], [5.336, 7.82, 21.713], [9.317, 1.094, 17.681], [0.655, 4.517, 19.585], [0.084, 7.822, 21.718], [4.22, 2.568, 22.0], [6.807, 7.813, 23.104], [4.89, 4.09, 17.808], [8.567, 1.443, 14.991], [1.556, 0.822, 23.108], [8.106, 6.057, 23.474], [9.472, 2.566, 22.002], [4.222, 2.126, 19.603], [5.66, 2.565, 23.528], [2.852, 9.574, 23.478], [7.101, 6.399, 18.671], [4.423, 2.438, 15.902], [3.28, 2.431, 17.828], [5.771, 7.99, 18.89], [3.166, 3.452, 14.413], [1.326, 3.052, 13.866], [5.815, 8.134, 14.095], [5.717, 0.772, 19.243], [2.807, 4.32, 21.515], [2.857, 6.072, 23.469], [2.854, 2.575, 23.476], [9.474, 6.066, 22.002], [6.133, 8.091, 16.706], [8.55, 6.153, 16.426], [8.125, 4.132, 18.099], [9.47, 9.569, 22.005], [6.805, 0.812, 23.105], [4.856, 9.582, 19.942], [5.663, 6.066, 23.525], [4.224, 6.069, 21.996], [1.4, 8.194, 16.316], [0.086, 4.317, 21.717], [9.722, 6.026, 19.894], [2.454, 3.986, 18.844], [1.561, 4.32, 23.103], [4.219, 9.569, 22.003], [5.659, 9.565, 23.531], [2.807, 0.826, 21.521], [9.955, 10.292, 11.562], [9.685, 9.636, 19.925], [6.72, 3.972, 15.761], [0.135, 4.66, 17.708], [5.301, 0.998, 16.205], [0.985, 7.506, 13.581], [3.532, 6.05, 16.482], [2.085, 3.5, 16.274], [1.799, 1.065, 17.849], [1.646, 6.43, 19.207], [5.223, 8.768, 15.539], [8.498, 4.008, 12.272], [2.107, 0.343, 12.245], [6.491, 4.322, 19.557], [9.929, 2.346, 13.618], [8.008, 9.863, 16.738], [3.671, 8.696, 15.545], [6.656, 6.227, 15.377], [8.287, 5.703, 17.908], [5.48, 3.472, 16.515]]}, "structure_after_r2SCAN": {"cell_angstrom": [10.5, 10.5, 29.0], "elements": "O O Si O O Si O O O O Si Si O Si O O Si Si Si O Si O O O Si Si O O O O Si Si O O O O Si O O O O O Si O Si Si O Si O O O O Si O O O O O O O O Si O Si Si Si O O Si O O O O O Hf O O O O O O Hf Hf Hf Hf O Hf Hf O O O O O O O Hf O Hf O O O O O O Hf O Hf Hf O O Hf O Hf O O O O O Hf Hf Hf O O Hf O O O Hf O O O Hf Hf O O Hf O O O O Hf Hf O O O O O O Be O O O O O Be O O Ce Ce Ce O Ce Be Be", "tags": "10011100110111100111001010010100011010000001010000110001011001111111010121122121211112211111222221211221122211222122111111112222111221221211222211111111111111111111", "positions_angstrom": [[9.595, 6.515, 11.706], [4.109, 6.675, 7.595], [1.584, 4.051, 8.118], [1.055, 8.129, 10.848], [6.867, 5.943, 11.391], [0.936, 0.813, 11.15], [2.352, 7.379, 5.842], [8.678, 5.124, 7.735], [1.622, 0.683, 9.652], [8.787, 3.491, 9.8], [1.629, 8.667, 6.562], [8.25, 5.784, 12.274], [6.895, 1.897, 16.927], [2.205, 8.183, 9.683], [7.553, 9.949, 12.664], [1.655, 8.47, 8.189], [7.398, 9.168, 8.651], [0.862, 4.546, 16.036], [8.411, 10.501, 11.406], [10.051, 4.006, 15.207], [3.836, 0.393, 6.42], [2.869, 3.189, 7.65], [8.754, 8.873, 15.085], [0.127, 3.354, 7.954], [2.692, 5.407, 10.613], [7.943, 5.652, 6.371], [7.91, 9.407, 5.551], [2.951, 6.772, 9.801], [6.96, 10.434, 7.731], [3.352, 9.31, 9.885], [5.672, 6.67, 8.015], [6.789, 10.482, 6.11], [5.194, 10.15, 5.87], [0.339, 2.264, 11.437], [9.872, 8.715, 17.406], [5.534, 3.272, 6.776], [0.636, 7.038, 12.027], [0.074, 8.82, 6.074], [6.182, 8.06, 8.71], [6.534, 6.389, 6.684], [7.602, 4.289, 5.499], [2.514, 9.981, 6.168], [3.943, 3.288, 6.421], [4.072, 1.23, 10.541], [9.007, 8.393, 6.277], [6.153, 9.864, 13.497], [3.984, 0.674, 8.025], [2.973, 6.073, 6.589], [8.116, 2.613, 7.402], [3.692, 1.853, 5.666], [1.681, 9.662, 18.764], [1.931, 4.324, 9.688], [9.042, 3.619, 8.25], [3.614, 4.779, 5.767], [7.008, 1.477, 5.466], [4.223, 4.976, 11.036], [8.846, 6.849, 5.724], [1.645, 5.762, 11.799], [6.108, 10.658, 14.982], [8.65, 8.45, 7.875], [5.913, 5.393, 8.983], [3.25, 0.377, 9.451], [8.063, 1.605, 11.497], [7.882, 3.132, 11.056], [3.798, 0.985, 12.132], [5.782, 5.006, 10.561], [8.07, 6.27, 13.778], [6.342, 3.492, 10.778], [7.038, 2.917, 6.236], [7.856, 9.748, 10.084], [1.665, 5.462, 7.34], [4.867, 10.348, 12.626], [0.436, 6.397, 23.229], [4.066, 2.343, 12.921], [8.647, 3.156, 16.643], [8.076, 8.138, 21.22], [5.356, 1.143, 21.415], [7.008, 2.672, 19.606], [8.121, 2.886, 23.175], [4.608, 0.808, 17.248], [0.431, 2.897, 23.234], [2.889, 7.295, 14.871], [0.306, 8.262, 19.109], [3.528, 6.166, 18.062], [10.309, 7.766, 15.64], [0.429, 9.9, 23.235], [6.828, 4.637, 22.802], [2.982, 9.806, 17.214], [7.129, 10.02, 18.517], [4.796, 6.395, 19.561], [1.226, 6.085, 15.685], [3.972, 8.27, 18.019], [8.076, 4.635, 21.217], [8.121, 9.883, 23.181], [5.356, 4.642, 21.412], [1.578, 8.148, 22.806], [0.106, 1.145, 21.418], [0.458, 1.046, 18.99], [2.826, 8.154, 21.219], [10.654, 2.897, 19.711], [3.484, 5.624, 13.823], [8.076, 1.134, 21.222], [5.356, 8.146, 21.414], [9.574, 1.467, 17.594], [0.808, 4.785, 19.304], [0.104, 8.147, 21.419], [4.24, 2.893, 21.701], [6.827, 8.138, 22.805], [5.026, 4.441, 17.506], [8.928, 1.647, 15.027], [1.576, 1.147, 22.809], [8.126, 6.382, 23.175], [9.492, 2.892, 21.704], [4.404, 2.572, 19.386], [5.68, 2.891, 23.229], [2.872, 9.899, 23.18], [7.183, 6.75, 18.448], [4.72, 2.788, 15.638], [3.511, 2.77, 17.568], [5.879, 8.352, 18.765], [3.35, 3.707, 14.173], [1.537, 3.184, 13.644], [5.946, 8.362, 14.103], [5.894, 1.105, 19.087], [2.827, 4.646, 21.216], [2.877, 6.398, 23.17], [2.874, 2.901, 23.178], [9.494, 6.392, 21.703], [6.269, 8.516, 16.673], [8.996, 6.46, 16.536], [8.295, 4.487, 18.12], [9.49, 9.894, 21.707], [6.825, 1.138, 22.806], [4.864, 9.953, 19.671], [5.683, 6.391, 23.226], [4.244, 6.394, 21.698], [1.612, 8.601, 16.087], [0.106, 4.642, 21.418], [9.753, 6.339, 19.43], [2.602, 4.344, 18.52], [1.581, 4.645, 22.804], [4.239, 9.895, 21.705], [5.678, 9.891, 23.233], [2.827, 1.152, 21.223], [10.05, 10.388, 11.487], [9.83, 9.975, 19.663], [7.073, 4.356, 15.72], [0.187, 4.308, 17.479], [5.598, 1.379, 16.029], [0.853, 7.587, 13.544], [4.061, 6.479, 16.179], [2.291, 3.738, 15.994], [2.048, 1.364, 17.655], [1.689, 6.696, 18.765], [5.395, 9.089, 15.479], [8.48, 4.104, 12.263], [2.195, 0.481, 12.196], [6.476, 4.594, 19.294], [10.108, 2.55, 13.478], [8.237, 10.302, 16.601], [3.85, 9.113, 15.398], [7.044, 6.665, 15.585], [8.624, 6.084, 18.15], [5.755, 3.817, 16.273]]}, "run_times": ["melt and quench of 2 cells with the learned potential PET-MAD, 64 runs (164 atoms): 2,115 to 5,025 s each on 4 vCPUs (AMD EPYC, Intel Xeon).", "r²SCAN relaxation, 128 runs (164 atoms): 393 to 2,494 s each on 16 vCPUs (AMD EPYC, Intel Xeon).", "HSE06 single point, 4 runs (164 atoms): 397 to 763 s each on 16 vCPUs (AMD EPYC)."]}